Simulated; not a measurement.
{"formula": "Ca3AsN", "space_group": "Pnma", "property": "band gap under pressure", "method": {"name": "r²SCAN, from cells of slightly less and more volume with the shape and atoms relaxed, at 0 K", "program": "dft", "known_error": "In our tests of r²SCAN on nine mostly stiff crystals without moments, the gap's dE/d ln V was on average 1.0 eV from the measured one and its dE/dP 7 meV per GPa, though a soft crystal's error per GPa can be many times that."}, "notes": ["The remaining notes are on the crystal's structure and ground state.", "The gap in r²SCAN is typically 20 to 30% too narrow, by our tests."], "caution": "Some of these results are doubtful; see the notes after them.", "values": {"gap_slope_with_pressure_meV_per_GPa": null, "gap_slope_with_log_volume_eV": null, "least_direct_gap_slope_with_log_volume_eV": null, "hydrostatic_bulk_modulus_GPa": 65.3}, "structure": {"cell": {"a": 6.699, "b": 9.502, "c": 6.701}, "sites": [["Ca", "4c", 0.0062, 0.25, 0.0396], ["Ca", "8d", 0.2186, 0.0204, 0.7186], ["As", "4c", 0.4834, 0.25, -0.0019], ["N", "4a", 0, 0, 0]], "relaxed_in": "r²SCAN", "starting_structure": "a measured one from the Crystallography Open Database"}, "ground_state": {"method": "r²SCAN", "program": "dft", "energy_above_hull_meV_per_atom": 0, "band_gap_eV": 1.26, "magnetic_order": "none"}, "notes_on_the_results": {"notes": ["With 2% less and more volume (steps of 0.02 in ln V), and the shape and atoms relaxed, the pressure changes by +1.35 and −1.26 GPa, which is a bulk modulus of 65.3 GPa. Each 1% of volume changes a by 0.36%, b by 0.32% and c by 0.32%.", "The r²SCAN gap changes by −41 meV when squeezed and by +31 meV when stretched. Those make no single slope. The squeezed side alone gives a dE/d ln V of 2.03 eV and the stretched side 1.55, and neither counts as a result.", "The least direct gap changes by −41 meV when squeezed and by +31 meV when stretched. Those make no single slope. The squeezed side alone gives a dE/d ln V of 2.03 eV and the stretched side 1.55, and neither counts as a result."]}, "run_times": {"this_property": ["r²SCAN relaxation in a fixed cell, 6 runs (20 atoms, 96 k-points): from 11 s (1 step) to 27 s (4 steps) on 16 vCPUs (AMD EPYC), summing to 1.9 min.", "r²SCAN single point with band energies, 3 runs (20 atoms, 24 k-points, bands at 64 k-points): 10 to 12 s each on 16 vCPUs (AMD EPYC), summing to 33 s.", "Together these used 39 vCPU-minutes."]}}